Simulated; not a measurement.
{"formula": "CoSb3", "space_group": "Im-3", "property": "the band gap in LAK, TASK, mTASK or HLE17, semilocal stand-ins for a hybrid", "method": {"name": "a meta-GGA made for gaps, starting from the crystal as relaxed in r²SCAN", "program": "VASP 6.6.1", "settings": {"functional": "mTASK"}, "run_in": "mTASK", "in_general": "Each meta-GGA is self-consistent on the ground state's structure and magnetic order, without spin–orbit coupling. In our tests against measured gaps, mean errors for s–p semiconductors and wide-gap insulators were: TASK +0.1 and −0.5 eV, mTASK +0.4 and +0.5, LAK −0.2 and −2.4, HLE17 −0.3 and −1.7, and r²SCAN −0.6 and −2.5. All were low for oxides with empty d shells, and TASK averaged −0.7 in oxides and fluorides. VASP gives the levels, and our own scripts find the band edges. Any check in GPAW calls Libxc through a wrapper of our own for LAK and HLE17, and makes some of its PAW files afresh."}, "values": {"band_gap_in_mTASK_in_eV": 0.54, "excess_of_the_least_direct_gap_over_the_band_gap_in_mTASK_in_eV": 0}, "structure": {"cell": {"a": 9.056}, "sites": [["Co", "8c", 0.25, 0.25, 0.25], ["Sb", "24g", 0, 0.1586, 0.334]], "relaxed_in": "r²SCAN", "starting_structure": "a measured one from the Crystallography Open Database"}, "notes_on_the_results": {"notes": ["Band gap in mTASK, by VASP, on the structure that r²SCAN gave: 0.54 eV, direct, at Γ.", "Band gap in r²SCAN itself, by our DFT code in the ground state: 0.43 eV, direct, at Γ."]}, "run_times": {"this_calculation": ["VASP, mTASK ground state and band-edge search (16 atoms, 4×4×4 k-mesh): 6.2 min on 16 vCPUs (AMD EPYC)."]}}